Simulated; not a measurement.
{"material": "Ccce AuSn₄(010) on Pm-3m NdCd(111)", "family": "joints between two conductors", "design": {"substrate": "NdCd", "film": "AuSn4", "fit": 1}, "method": "One abrupt interface between two stoichiometric slabs in vacuum, at 0 K, with the film strained to the substrate. Indices are on the axes of each space group's standard setting. Each crystal was relaxed beforehand in r²SCAN+rVV10 in VASP. The learned potential PET-MAD ranked its faces and endings, and with D3 chose the arrangement, and but for magnetic metals and some other magnets set the film's thinning and inner displacements and each slab's far face, which DFT holds as they are. r²SCAN+rVV10 in our DFT code (PAW, 480 eV, dipole correction) relaxed up to 6 Å on each side of the interface, and the same atoms of each slab alone, for up to three pairs of endings. The values are those of the pair with the highest work of separation less the cost of its two cuts, which is the potential's less what the bare slabs gain in DFT.", "check_against_measurements": {"summary": "The works were compared with published values for 30 pairs. The 6 pairs of solid elements, whose values rest on estimated surface energies, were 0.27 J/m² off (root mean square), but the 24 of a metal on a carbide, nitride or boride, mostly measured as liquid drops and then raised by 28% (the median by which the solid metals' calculated surface energies exceed their liquids' measured surface tensions), were 1.3 J/m² too high on average, and their differences hardly beat predicting none (1.15 against 1.26 J/m²). The work functions of 41 faces, nearly all of elements, were 0.31 eV off, and 0.11 eV too low on average. Works between other compounds, and the distance, are unchecked. About a fifth of the library was added after this comparison: most of its magnets, ordered alloys and semimetals, every crystal of over 24 atoms, and those with Pr, Nd or a noble gas.", "properties": {"work of separation": {"bar": "missed, with an error in a change of 1.18 J/m², against a bar of 0.45 and 1.44 for predicting no change", "least_change_taken_as_resolved": "1.45 J/m²"}, "contact potential": {"bar": "missed, with an error in a change of 0.41 eV, against a bar of 0.30 and 0.82 for predicting no change", "least_change_taken_as_resolved": "0.45 eV"}}}, "warnings": ["The 4f electrons of Nd are held in the core, as for a trivalent atom, by pslibrary's PAW files with an added f projector that was set by agreement with VASP.", "Nothing tests how far the two crystals would react in time, or whether this interface could be grown. Other faces, endings or oxygen contents can give very different values."], "caution": "Some of these results are doubtful; see the notes after them.", "substrate": {"formula": "NdCd", "space_group": "Pm-3m", "lattice_lengths_A": [3.823, 3.823, 3.823], "face": "(111)", "cells_in_the_ending": 1, "outer_planes_before_relaxing": "Nd, Cd at 1.1 Å, Nd at 2.2 Å", "on_the_relaxed_bare_face": "each element's outermost atom lies at a depth of 0.0 Å for Nd and 0.9 Å for Cd", "bare_work_function_eV": 2.56}, "film": {"formula": "AuSn4", "space_group": "Ccce", "lattice_lengths_A": [6.533, 11.803, 6.516], "face": "(010)", "cells_in_the_ending": 1, "outer_planes_before_relaxing": "Au, Sn₄ at 1.5 Å (the cut goes through a plane of Au₂, and leaves it partly filled, with Au)", "on_the_relaxed_bare_face": "each element's outermost atom lies at a depth of 0.0 Å for Au and 0.5 Å for Sn", "note": "The lattice lengths are the unstrained crystal's, and the bare levels the strained film's.", "bare_work_function_eV": 4.29}, "fit": "3 cells of AuSn₄(010) on 5 of NdCd(111), with [101] along [1-21], in 126.6 Å² and 120 atoms; the film is strained by +1.5% and −2.4% in the plane and +0.7% along its normal", "values": {"work_of_separation_J_per_m2": 2.12, "shortest_distance_across_A": 2.82, "contact_potential_eV": 1.73}, "standard_errors": {}, "definitions": {"work_of_separation_J_per_m2": "The energy to part the interface into two relaxed slabs, with the film still strained.", "shortest_distance_across_A": "The shortest distance between an atom of the substrate and one of the film.", "contact_potential_eV": "The film's work function less the substrate's, on the bare faces that join."}, "search": ["the learned potential PET-MAD, with D3's dispersion, relaxed 32 placings of 2 pairs of endings, and has a work of separation of 2.16 J/m² for this one", "NdCd ends, before relaxing and in one cell of its face, in Nd, Cd at 1.1 Å, Nd at 2.2 Å", "AuSn₄ ends, before relaxing and in one cell of its face, in Au, Sn₄ at 1.5 Å (the cut goes through a plane of Au₂, and leaves it partly filled, with Au)", "the potential has no spin, and was given La in place of Nd"], "other_endings": ["in the same DFT with NdCd ending in Cd, Nd at 1.1 Å, Cd at 2.2 Å, which ranks 0.42 J/m² behind: contact potential +0.54 eV and work of separation 1.74 J/m², with a bare work function of 3.75 eV for NdCd and Au–Cd nearest across (its joined cell's furthest atom, of Au, moved 2.17 Å; less sure, for a rearranged joined cell)"], "bonding": "shortest distance across 2.82 Å (Au–Cd, the film's atom first); contacts within 1.17 times their covalent radii and 0.7 Å of both atoms' shortest: Au–Cd 2.4 per nm² at 2.82–2.89 Å, Sn–Nd 18.2 per nm² at 3.01–3.65 Å, Au–Nd 8.7 per nm² at 3.04–3.38 Å", "structure": {"cell_A": [[0.0, 9.364, 0.0], [-13.515, -4.682, 0.0], [0.0, 0.0, 38.4]], "symbols": "Cd Nd Cd Nd Cd Nd Cd Nd Cd Nd Cd Nd Cd Nd Cd Nd Cd Nd Cd Nd Cd Nd Cd Nd Cd Nd Cd Nd Cd Nd Cd Nd Cd Nd Cd Nd Cd Nd Cd Nd Cd Nd Cd Nd Cd Nd Cd Nd Cd Nd Cd Nd Cd Nd Cd Nd Cd Nd Cd Nd Au Sn Sn Sn Sn Sn Sn Sn Sn Au Au Sn Sn Sn Sn Sn Sn Sn Sn Au Au Sn Sn Sn Sn Sn Sn Sn Sn Au Au Sn Sn Sn Sn Sn Sn Sn Sn Au Au Sn Sn Sn Sn Sn Sn Sn Sn Au Au Sn Sn Sn Sn Sn Sn Sn Sn Au", "substrate_atoms": 60, "positions_from_the_learned_potential_A": [[-10.82, 3.11, 7.14], [-8.12, 1.55, 7.97], [-10.82, -0.01, 8.92], [-10.82, 3.12, 10.31], [-8.11, 1.56, 11.33], [-10.81, -0.0, 12.57], [-10.81, 3.12, 13.67], [-8.1, 1.47, 14.62], [-10.79, 0.17, 16.14], [-10.8, 3.34, 16.91], [-8.12, 1.62, 17.79], [-10.4, -0.06, 19.62], [-5.41, 3.11, 7.14], [-2.71, 1.55, 7.97], [-5.41, -0.01, 8.92], [-5.41, 3.12, 10.31], [-2.7, 1.56, 11.33], [-5.41, -0.0, 12.57], [-5.41, 3.12, 13.67], [-2.68, 1.54, 14.73], [-5.4, 0.13, 16.13], [-5.39, 3.27, 16.98], [-2.9, 1.67, 18.01], [-5.81, -0.07, 19.61], [-8.11, -1.57, 7.14], [-5.41, 6.23, 7.97], [-8.12, 4.67, 8.92], [-8.11, -1.56, 10.31], [-5.41, 6.24, 11.33], [-8.11, 4.68, 12.57], [-8.11, -1.56, 13.67], [-5.37, 6.3, 14.9], [-8.07, 4.55, 15.82], [-8.11, -1.69, 16.89], [-5.1, 6.04, 18.57], [-8.09, 5.06, 19.29], [-0.0, 3.11, 7.14], [-10.82, -3.13, 7.97], [-0.01, 9.36, 8.92], [-0.0, 3.12, 10.31], [-10.81, -3.12, 11.33], [0.0, 0.0, 12.57], [0.0, 3.12, 13.67], [-10.83, -3.04, 14.9], [-0.1, 9.33, 16.17], [-13.42, -1.59, 17.13], [-11.09, -3.29, 18.55], [-0.78, -0.1, 19.78], [-2.71, 7.79, 7.14], [-0.01, 6.23, 7.97], [-2.71, 4.67, 8.92], [-2.71, 7.8, 10.31], [-0.0, 6.24, 11.33], [-2.7, 4.68, 12.57], [-2.7, 7.8, 13.67], [-0.02, 6.23, 14.75], [-2.62, 4.61, 16.13], [-2.77, 7.73, 17.13], [-13.22, 1.71, 18.07], [-1.88, 4.57, 19.74], [-12.63, 2.23, 31.26], [-12.62, -0.36, 30.76], [-12.63, 4.81, 30.76], [-1.04, 2.23, 30.79], [-10.7, -2.46, 30.79], [-12.63, 0.7, 27.97], [-12.62, 3.77, 27.97], [-0.62, 2.25, 27.89], [-11.11, -2.45, 27.88], [-10.37, 4.58, 26.35], [-1.36, -0.1, 26.4], [-2.2, 2.26, 24.92], [-9.64, -2.45, 24.72], [-12.58, -0.82, 24.76], [-12.61, -3.86, 24.94], [-1.46, 2.25, 22.14], [-10.16, -2.64, 21.74], [-12.45, 0.37, 22.05], [-12.45, 4.34, 22.32], [-12.86, -1.92, 20.33], [-8.12, -2.46, 31.26], [-8.12, 4.32, 30.76], [-8.12, 0.13, 30.76], [-10.05, 2.23, 30.79], [-6.2, 2.23, 30.79], [-8.12, 5.38, 27.97], [-8.11, -0.91, 27.97], [-9.63, 2.25, 27.89], [-6.6, 2.23, 27.88], [-5.87, -0.1, 26.35], [-10.37, -0.1, 26.4], [-11.07, 2.31, 24.44], [-5.18, 2.21, 24.47], [-8.1, 3.63, 24.98], [-8.15, 0.64, 24.79], [-10.91, 3.21, 20.1], [-5.27, 3.18, 20.19], [-8.12, 4.48, 22.28], [-8.11, -0.3, 22.01], [-8.08, 2.16, 20.61], [-3.62, 2.23, 31.26], [-3.61, -0.36, 30.76], [-3.62, 4.81, 30.76], [-5.54, 6.91, 30.79], [-1.69, 6.91, 30.79], [-3.62, 0.7, 27.97], [-3.61, 3.77, 27.97], [-5.12, 6.93, 27.89], [-2.1, 6.91, 27.88], [-1.36, 4.58, 26.35], [-5.86, 4.58, 26.4], [-6.6, 6.92, 24.72], [-0.53, 6.95, 24.92], [-3.62, -0.84, 24.75], [-3.66, 5.48, 24.96], [-6.06, 6.73, 21.75], [-1.24, 6.88, 22.13], [-3.75, 0.38, 22.04], [-3.69, 4.47, 22.3], [-3.34, 7.46, 20.32]], "relaxed_positions_A": [[-10.82, 3.11, 7.14], [-8.12, 1.55, 7.97], [-10.82, -0.01, 8.92], [-10.82, 3.12, 10.31], [-8.11, 1.56, 11.33], [-10.81, 0.0, 12.57], [-10.81, 3.12, 13.67], [-8.11, 1.5, 14.61], [-10.83, 0.08, 16.0], [-10.8, 3.23, 16.89], [-8.11, 1.6, 17.7], [-10.38, -0.12, 19.4], [-5.41, 3.11, 7.14], [-2.71, 1.55, 7.97], [-5.41, -0.01, 8.92], [-5.41, 3.12, 10.31], [-2.7, 1.56, 11.33], [-5.41, 0.0, 12.57], [-5.41, 3.12, 13.67], [-2.69, 1.54, 14.72], [-5.39, 0.09, 15.99], [-5.42, 3.24, 16.89], [-2.99, 1.6, 17.95], [-5.84, -0.11, 19.4], [-8.11, -1.57, 7.14], [-5.41, 6.23, 7.97], [-8.12, 4.67, 8.92], [-8.11, -1.56, 10.31], [-5.41, 6.24, 11.33], [-8.11, 4.68, 12.57], [-8.11, -1.56, 13.67], [-5.38, 6.29, 14.78], [-8.11, 4.56, 15.76], [-8.11, -1.67, 16.82], [-5.18, 6.14, 18.26], [-8.12, 4.94, 19.09], [-0.0, 3.11, 7.14], [-10.82, -3.13, 7.97], [-0.01, 9.36, 8.92], [-0.0, 3.12, 10.31], [-10.81, -3.12, 11.33], [0.0, 0.0, 12.57], [0.0, 3.12, 13.67], [-10.83, -3.07, 14.78], [0.01, 9.33, 15.95], [-13.53, -1.62, 16.99], [-11.05, -3.24, 18.27], [-0.67, -0.13, 19.48], [-2.71, 7.79, 7.14], [-0.01, 6.23, 7.97], [-2.71, 4.67, 8.92], [-2.71, 7.8, 10.31], [-0.0, 6.24, 11.33], [-2.7, 4.68, 12.57], [-2.7, 7.8, 13.67], [-0.01, 6.22, 14.72], [-2.71, 4.64, 15.96], [-2.68, 7.74, 16.97], [-13.23, 1.59, 17.98], [-2.07, 4.55, 19.49], [-12.6, 2.31, 31.02], [-12.6, -0.28, 30.52], [-12.6, 4.89, 30.52], [-1.01, 2.31, 30.55], [-10.67, -2.38, 30.55], [-12.6, 0.78, 27.73], [-12.59, 3.85, 27.73], [-0.59, 2.33, 27.65], [-11.08, -2.37, 27.64], [-10.34, 4.66, 26.11], [-1.33, -0.02, 26.16], [-2.19, 2.34, 24.68], [-9.6, -2.36, 24.5], [-12.56, -0.73, 24.5], [-12.59, -3.77, 24.75], [-1.38, 2.26, 21.88], [-10.22, -2.69, 21.5], [-12.55, 0.47, 21.67], [-12.52, 4.6, 22.06], [-12.92, -1.83, 19.95], [-8.09, -2.38, 31.02], [-8.09, 4.4, 30.52], [-8.09, 0.21, 30.52], [-10.02, 2.31, 30.55], [-6.17, 2.3, 30.55], [-8.1, 5.46, 27.73], [-8.08, -0.83, 27.73], [-9.6, 2.33, 27.65], [-6.57, 2.31, 27.64], [-5.84, -0.02, 26.11], [-10.34, -0.02, 26.16], [-10.96, 2.35, 24.32], [-5.21, 2.29, 24.31], [-8.07, 3.72, 24.76], [-8.11, 0.71, 24.54], [-10.93, 3.08, 20.04], [-5.32, 3.08, 20.03], [-8.09, 4.57, 22.08], [-8.11, -0.4, 21.81], [-8.13, 2.13, 20.47], [-3.59, 2.31, 31.02], [-3.59, -0.28, 30.52], [-3.59, 4.89, 30.52], [-5.51, 6.99, 30.55], [-1.66, 6.99, 30.55], [-3.59, 0.78, 27.73], [-3.58, 3.85, 27.73], [-5.1, 7.01, 27.65], [-2.07, 6.99, 27.64], [-1.33, 4.66, 26.11], [-5.84, 4.66, 26.16], [-6.58, 6.98, 24.5], [-0.48, 7.04, 24.66], [-3.6, -0.76, 24.5], [-3.62, 5.58, 24.76], [-5.97, 6.68, 21.48], [-1.33, 6.93, 21.87], [-3.68, 0.47, 21.7], [-3.71, 4.59, 22.08], [-3.31, 7.56, 19.95]], "largest_force_eV_per_A": 0.042}, "notes_on_the_results": {"warnings": ["The joined cell has rearranged, moving an atom of Sn in AuSn₄ by 2.4 Å, and another search could end elsewhere."]}, "run_times": ["structure search with the learned potential PET-MAD and D3 (120 atoms): 348 s on 16 vCPUs (AMD EPYC).", "r²SCAN+rVV10 relaxation of a slab in our DFT code, 5 runs (60 to 120 atoms): 60 to 1,598 s each on 16 vCPUs (AMD EPYC, Intel Xeon).", "r²SCAN+rVV10 single point of a slab in our DFT code, 2 runs (120 atoms): 402 to 406 s each on 60 vCPUs (Intel Xeon).", "r²SCAN+rVV10 single point of a slab in our DFT code, 3 runs (60 atoms): 123 to 154 s each on 16 vCPUs (AMD EPYC, Intel Xeon)."]}